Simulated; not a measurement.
{"formula": "Ba8Al10O5(BO3)12", "space_group": "P-1", "property": "surface energy and band edges", "of": {"face": "(0 0 1)", "termination": "2 Ba, with O6B at 0.81 Å beneath it as cut"}, "method": {"name": "r²SCAN on a slab, with HSE06 for the band edges that are marked so", "program": "dft", "known_error": "In our tests on ten faces, ionisation energies were on average 0.4 eV off in HSE06 and 0.8 in r²SCAN, and up to 1.1 and 1.7 too low (MgO), and seven faces' affinities 0.3 and 0.4 eV off on average, and up to 0.9 and 1.2; the surface energy is untested."}, "notes": ["The band edges are the crystal's own, and leave out the face's states in the gap.", "The cut breaks 13.5 Ba–O (2.68 to 2.94 Å) bonds per nm², for the two new faces together.", "The slab is bare and stoichiometric. A learned potential (PET-OMat) chose its cut and starting positions, from which r²SCAN relaxed it, with its middle held. A reconstruction may have been missed.", "The remaining notes are on the crystal's structure and ground state.", "The gap in r²SCAN is typically 20 to 30% too narrow, by our tests."], "structure": {"cell": {"a": 9.255, "b": 9.823, "c": 11.109, "alpha": 76.17, "beta": 73.37, "gamma": 78.04}, "sites": [["Ba", "2i", 0.2764, 0.448, 0.8558], ["Ba", "2i", 0.2891, 0.5565, 0.443], ["Ba", "2i", 0.2897, 0.072, 0.4465], ["Ba", "2i", 0.3041, 0.9251, 0.8476], ["Al", "2i", 0.0481, 0.1605, 0.0073], ["Al", "2i", 0.0797, 0.292, 0.7068], ["Al", "2i", 0.0839, 0.7888, 0.7035], ["Al", "2i", 0.3696, 0.863, 0.2045], ["Al", "2i", 0.3973, 0.3659, 0.1866], ["B", "2i", 0.0605, 0.9243, 0.3369], ["B", "2i", 0.0685, 0.426, 0.3344], ["B", "2i", 0.3195, 0.151, 0.0915], ["B", "2i", 0.3823, 0.6585, 0.0601], ["B", "2i", 0.401, 0.2154, 0.6562], ["B", "2i", 0.4035, 0.7153, 0.645], ["O", "1a", 0, 0, 0], ["O", "2i", 0.0344, 0.562, 0.3595], ["O", "2i", 0.0372, 0.0622, 0.3529], ["O", "2i", 0.053, 0.6355, 0.6663], ["O", "2i", 0.0594, 0.1353, 0.6659], ["O", "2i", 0.0593, 0.2857, 0.8665], ["O", "2i", 0.0746, 0.7686, 0.8643], ["O", "2i", 0.2041, 0.8472, 0.3304], ["O", "2i", 0.214, 0.3568, 0.3209], ["O", "2i", 0.2408, 0.1173, 0.0185], ["O", "2i", 0.2741, 0.3138, 0.6346], ["O", "2i", 0.2756, 0.8153, 0.6274], ["O", "2i", 0.3243, 0.2898, 0.0887], ["O", "2i", 0.3624, 0.7981, 0.0747], ["O", "2i", 0.3814, 0.554, 0.1672], ["O", "2i", 0.3953, 0.0429, 0.1674], ["O", "2i", 0.4039, 0.6351, 0.939], ["O", "2i", 0.4217, 0.5838, 0.6215], ["O", "2i", 0.4371, 0.0916, 0.6162], ["O", "2i", 0.4831, 0.2482, 0.7308], ["O", "2i", 0.4957, 0.2475, 0.3013]], "relaxed_in": "r²SCAN", "starting_structure": "a calculated one from the Materials Project", "slab": {"atoms": 142, "thickness_A": 20.9, "surface_cell": {"a": 9.25, "b": 9.82, "gamma": 78.0}}}, "values": {"surface_energy_J_per_m2": 0.63, "ionisation_energy_eV": 4.73, "electron_affinity_eV": -0.4, "ionisation_energy_hse06_eV": 5.55, "electron_affinity_hse06_eV": -0.7, "filled_surface_states_above_valence_top_eV": 0.11, "tensile_surface_stress_averaged_over_directions_N_per_m": -0.1, "outer_atoms_move_out_from_slab_middle_A": {"Ba": -0.28}}, "ground_state": {"method": "r²SCAN", "program": "dft", "energy_above_hull_meV_per_atom": 0, "magnetic_order": "none"}, "notes_on_the_results": {"notes": ["The slab's lowest empty level lies 0.9 eV below the crystal's conduction band. It isn't counted as a state of the face, since it is bound by under 0.7 eV, if at all, and so probably spreads into the vacuum."]}, "run_times": {"this_property": ["The learned potential PET-OMat, first guess at the structure, which DFT may not use (71 atoms): 28 s on 4 vCPUs (AMD EPYC).", "The learned potential PET-OMat, screening and relaxations of candidate slabs, 6 runs: from 10 s (at most 128 atoms) to 38 min (at most 200 atoms, 10 faces) on 16 vCPUs (AMD EPYC), summing to 58 min.", "r²SCAN relaxation in a fixed cell, 6 runs (4 k-points, cell with vacuum): from 49 s (71 atoms, 12 steps) to 2.5 min (213 atoms, 6 steps) on 16 vCPUs (AMD EPYC), summing to 9.4 min.", "r²SCAN single point, 12 runs: from 15 s (71 atoms, 24 k-points) to 1.9 min (213 atoms, 6 k-points, cell with vacuum) on 16 vCPUs (AMD EPYC), summing to 9.6 min.", "r²SCAN single point with band energies, 5 runs: from 12 s (71 atoms, 8 k-points, bands at 1 k-point) to 4.5 min (213 atoms, 6 k-points, bands at 14 k-points, cell with vacuum) on 16 vCPUs (AMD EPYC), summing to 11 min.", "HSE06 single point with band energies (71 atoms, 6 k-points, bands at 3 k-points): 40 s on 32 vCPUs (AMD EPYC).", "HSE06 single point, 3 runs (cell with vacuum): from 85 s (71 atoms, 4 k-points) to 4.3 min (142 atoms, 4 k-points) on 16 vCPUs (AMD EPYC), summing to 8.1 min.", "Together these used 26 vCPU-hours.", "These runs were for 3 cuts of its faces together."]}}